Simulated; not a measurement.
{"formula": "NaPb2NpO6", "space_group": "P2_1/c", "property": "effective masses", "method": {"name": "r²SCAN without spin–orbit coupling or phonons, as the bare bands' conductivity masses, averaged over each edge's carriers at 300 K", "program": "The DFT code and BoltzTraP2 26.3.1"}, "notes": ["A carrier's mass is the harmonic mean over directions.", "The distance to the next band is the least at one k-point, among the states within 0.1 eV of the edge.", "A density-of-states mass gives the effective density of states at 300 K, and can lie under the conductivity mass where a band isn't parabolic.", "Values are capped at 50 mₑ. A heavier mass is only rough, and the interpolation's noise can make it far too light.", "In reality an actinide's 5f bands are much changed by spin–orbit coupling and by correlation, which are left out, so the figures for any edge that is made of them are only a rough guide.", "Coordinates of k are in the reciprocal axes of the conventional cell.", "The remaining notes are on the crystal's structure and ground state.", "Where empty 5f levels set the gap, that in r²SCAN can be far narrower than a hybrid functional's, and we haven't tested it against measurement.", "With spin–orbit coupling a gap in r²SCAN is usually too narrow, so it needn't be nearer the real one than the gap without."], "caution": "Some of these results are doubtful; see the notes after them.", "values": {"electron_mass_mₑ": 37, "electron_masses_by_direction_mₑ": {"at 24° from the normal to the bc plane": 20, "along b": 42, "at 5° from [10−1]": "over 50"}, "electron_density_of_states_mass_mₑ": 25, "effective_density_of_conduction_states_at_300_K_per_cm3": 3.1e+21, "conduction_bottom_at": "Γ", "distance_to_the_next_conduction_band_eV": 0.0, "hole_mass_mₑ": 2.3, "hole_masses_by_direction_mₑ": {"at 7° from a": 1.4, "along b": 3.4, "at 7° from the normal to the ab plane": 3.6}, "hole_density_of_states_mass_mₑ": 6.1, "effective_density_of_valence_states_at_300_K_per_cm3": 3.7e+20, "valence_top_at": "zone-boundary point k = (0.5, 0.5, −0.5)", "distance_to_the_next_valence_band_eV": 0.0}, "structure": {"cell": {"a": 5.829, "b": 6.143, "c": 10.459, "beta": 123.25}, "sites": [["Na", "2a", 0, 0, 0], ["Pb", "4e", 0.2516, 0.0594, 0.731], ["Np", "2d", 0.5, 0, 0.5], ["O", "4e", 0.1817, 0.1598, 0.4828], ["O", "4e", 0.2946, 0.7361, 0.4502], ["O", "4e", 0.3621, 0.0548, 0.2648]], "relaxed_in": "r²SCAN", "starting_structure": "a calculated one from the Alexandria database"}, "ground_state": {"method": "r²SCAN", "program": "dft", "energy_above_hull_meV_per_atom": 63, "magnetic_order": "none"}, "notes_on_the_results": {"notes": ["Electrons, whose edge lies at Γ: 19.6 mₑ at 24° from the normal to the bc plane, 41.9 along b and 160 at 5° from [10−1], with a harmonic mean of 37.0. Their density-of-states mass, with all bands and valleys, is 25.0 mₑ. At the edge's own wavevector, the next band lies 0.10 eV higher. Among the states within 0.1 eV of the edge, that vertical distance falls to zero.", "Two bands meet at the valence top, to within 5 meV.", "With spin–orbit coupling the conduction bottom is at a point near k = (0.23, 0.5, 0.06), so the electrons' masses may differ from these.", "The gap of these bands, 1.01 eV, is well under HSE06's with spin–orbit coupling, 2.17, so their edges may be other states than the real ones, or have other shapes."], "on_the_method": {"known_error": "We have no test on bands as narrow as its electrons', whose masses depend strongly on the functional, and whose real carriers often hop as small polarons."}}, "run_times": {"this_property": ["r²SCAN single point with band energies, 6 runs (20 atoms, 36 k-points): from 14 s (bands at 55 k-points) to 43 s (bands at 320 k-points) on 16 vCPUs (Intel Xeon), summing to 3.4 min.", "r²SCAN single point with band energies (20 atoms, 36 k-points, bands at 2 k-points): 25 s on 4 vCPUs (Intel Xeon).", "BoltzTraP2, band interpolation and Boltzmann transport (20 atoms, 6 bands, 682 irreducible k-points): 24 s on 4 vCPUs (Intel Xeon).", "Together these used 57 vCPU-minutes."]}}